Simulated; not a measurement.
{"formula": "Sc4OsHg3", "space_group": "P4/mmm", "property": "plasma frequency and Fermi velocity", "method": {"name": "r²SCAN", "program": "The DFT code and BoltzTraP2 26.3.1", "known_error": "In our tests on 28 metals, its plasma frequencies missed the measured ones by 13% in the median and were mostly too high, most of all in the magnets Fe and FeSn, at 1.7 and 2.6 times the measured."}, "notes": ["BoltzTraP2 interpolated the bands from 814 irreducible k-points. The sums over the Fermi surface are at 300 K, without spin–orbit coupling. The plasma frequency is Drude's, unscreened. All electrons are taken to have one mean free path λ, which isn't calculated. Correlations that make electrons heavier are left out."], "structure": {"cell": {"a": 3.326, "c": 14.505}, "sites": [["Sc", "2g", 0, 0, 0.104], ["Sc", "2g", 0, 0, 0.3678], ["Os", "1c", 0.5, 0.5, 0], ["Hg", "1d", 0.5, 0.5, 0.5], ["Hg", "2h", 0.5, 0.5, 0.2374]], "relaxed_in": "r²SCAN", "starting_structure": "a calculated one from the Alexandria database"}, "values": {"plasma_frequency_eV": 4.46, "rms_fermi_velocity_1e5_m_per_s": 4.85, "resistivity_times_mean_free_path_1e-16_ohm_m2": 13.1, "lowest_plasma_frequency_eV": 4.42, "highest_plasma_frequency_eV": 4.53, "resistivity_times_mean_free_path_along_best_axis_1e-16_ohm_m2": 11.4, "resistivity_times_mean_free_path_along_worst_axis_1e-16_ohm_m2": 14.1}, "ground_state": {"method": "r²SCAN", "program": "dft", "energy_above_hull_meV_per_atom": 6, "magnetic_order": "none"}, "notes_on_the_results": {"notes": ["The plasma frequency is 4.42 eV in the ab plane and 4.53 along c, with a root mean square of 4.46. On their own k-mesh, these sums have 0.65 states per eV and atom at the Fermi level.", "The resistivity times λ is 14.1 × 10⁻¹⁶ Ω m² in the ab plane and 11.4 along c, with a harmonic mean of 13.1."]}, "run_times": {"this_property": ["r²SCAN single point with band energies, 2 runs (8 atoms, 288 k-points): 9 s (bands at 63 k-points) and 13 s (bands at 132 k-points) on 4 vCPUs (AMD EPYC).", "r²SCAN single point with band energies, 5 runs (8 atoms, 288 k-points): from 7 s (bands at 330 k-points) to 11 s (bands at 814 k-points) on 16 vCPUs (AMD EPYC), summing to 45 s.", "BoltzTraP2, band interpolation and Boltzmann transport, 4 runs (8 atoms, 6 bands): from 7 s (63 irreducible k-points) to 11 s (814 irreducible k-points) on 4 vCPUs (Intel Xeon), summing to 37 s.", "Together these used 16 vCPU-minutes."]}}